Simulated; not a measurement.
{"formula": "Li2Cu2HfS4", "space_group": "C2/m", "property": "spin–orbit splittings at the band edges", "method": {"name": "r²SCAN with spin–orbit coupling", "program": "dft", "known_error": "In our tests on 11 semiconductors with no atom heavier than tellurium, r²SCAN's split-off energies were typically 5% under the measured ones (in Carrier and Wei, arXiv:cond-mat/0403409), while its gaps are usually too narrow, and its spin splittings have had only one test against measurement (Sakano et al., arXiv:1205.3005)."}, "notes": ["The bands, and so the gap, were made self-consistent with spin–orbit coupling, with no atom moved.", "The crystal has an inversion, which with time reversal keeps every level twofold, so no band's spins are split.", "The remaining notes are on the crystal's structure and ground state.", "r²SCAN puts Cu's and Ag's filled d levels too high, so such a compound's gap is typically 0.6 to 1.1 eV too narrow, and can close."], "values": {"r²SCAN_gap_without_the_coupling_eV": 0.53, "r²SCAN_gap_with_the_coupling_eV": 0.53, "valence_top_at": "Γ", "conduction_bottom_at": "Γ", "valence_spin_splitting_meV": 0, "valence_spin_splitting_coefficient_α_eV_Å": 0, "conduction_spin_splitting_meV": 0, "conduction_spin_splitting_coefficient_α_eV_Å": 0}, "structure": {"cell": {"a": 13.732, "b": 3.645, "c": 7.035, "beta": 120.04}, "sites": [["Li", "4i", 0.1564, 0, 0.5322], ["Cu", "4i", 0.3224, 0, 0.0253], ["Hf", "2a", 0, 0, 0], ["S", "4i", 0.2182, 0, 0.2163], ["S", "4i", 0.4903, 0, 0.7364]], "relaxed_in": "r²SCAN", "starting_structure": "a calculated one, made by putting other elements into a structure from the Materials Project or the Crystallography Open Database and relaxing it with the learned potential PET-OMat"}, "ground_state": {"method": "r²SCAN", "program": "dft", "energy_above_hull_meV_per_atom": 33, "magnetic_order": "none"}, "notes_on_the_results": {"notes": ["Without the coupling, neither edge is a threefold level that lies clear of the other bands, so no split-off energy is given."]}, "run_times": {"this_property": ["r²SCAN+SOC single point with band energies (9 atoms, 96 k-points, with a search for the band edges over many further k-points): 10 s on 16 vCPUs (AMD EPYC)."]}}